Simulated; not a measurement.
{"material": "anatase TiO₂ with 1 Y for Ti and 1 interstitial Li in 8 formula units, in the lowest arrangement found, stress-free", "wanted": "its permittivity, soft modes and gap, as a capacitor's dielectric", "series": ["anatase TiO₂ with 1 M for Ti and 1 interstitial Li in 8 formula units, in the lowest arrangement found, stress-free: M changes", "anatase TiO₂ with 1 Y for Ti in 8 formula units, made neutral, in the lowest arrangement found, stress-free: what makes it neutral changes", "anatase TiO₂ with n times 1 Y for Ti and 1 interstitial Li, in the lowest arrangement found, stress-free: the share changes"], "method": "Plane-wave PAW DFT in VASP 6.6.1 (a patched build, r10), at 0 K and without spin, in a neutral periodic cell, Ti₇YLiO₁₆. It has a cutoff of 600 eV, mostly the GW potentials, a correction for Pulay stress, and 8 k-points, moved a quarter of a step off Γ. The learned potential PET-MAD relaxed all 4 distinct arrangements of the added and missing atoms. It then searched for distortions from 37 shaken starts, and PBEsol relaxed its lowest 3 minima and went on from the lowest. Each functional relaxed the atoms and the lattice itself, and went on downhill wherever a vibration at Γ was unstable, alone or with a strain, whose stiffness was taken from the learned potential. So only distortions with this cell's period were tried. Force constants are by central differences: along all 72 directions in PBEsol, and along the soft and polar ones (14 in r²SCAN+rVV10 and 19 in the LDA) in the others, with PBEsol's between the rest. Optical permittivities and Born charges are by perturbation theory, which VASP doesn't have for meta-GGAs. So each permittivity that is labelled r²SCAN+rVV10 has that functional's structure and forces, but PBEsol's optical part and Born charges on that structure. For fields of 1 MV/cm, the atoms are relaxed at fixed strain under the field's forces on their zero-field Born charges, with the symmetry that the field leaves. Gaps are on a finer mesh through Γ. A hybrid's is for the r²SCAN+rVV10 structure, as PBEsol's gap there plus the hybrid's change from it on a coarse mesh. The dielectric-dependent hybrid is PBE0 with its share of exact exchange set to 1 over PBEsol's mean optical permittivity there.", "definitions": "Permittivities are relative and at fixed strain, for one domain with classical ions at 0 K, and have no part from moving walls, hopping defects or carriers. a, b and c are the conventional axes of the ideal anatase structure, as this cell deforms them. Where it shears them, values along a, b and c are along the three perpendicular directions that lie nearest to them. A mean is a third of the trace. A numerical range is for every force constant being 0.1 eV/Å² stiffer or softer, and a permittivity is given as over a value where a direction that carries a dipole is too flat to resolve. The permittivity between two fields is the change in electric displacement over the change in field, each applied to the relaxed cell. An axis's soft mode is the lowest transverse vibration that gives at least a tenth of the ions' permittivity along it, or else the one that gives most. Where several give about a tenth, a slight change in the forces can change which that is. A negative frequency is an imaginary one. A polar distortion is one that allows a polarisation which the ions on their ideal sites wouldn't, and may be only a dopant's off-centring. Shifts are from the nearest ideal sites, less the anions' mean shift. Their polarisation has no part from the electrons, and includes that of the atoms that move around a dopant or vacancy, which isn't ferroelectricity. Space groups hold within 0.012 Å, and coordinations are Hoppe's effective ones. A cell's framework is the bonds of the cations on Ti's sites, up to 1.3 times each one's mean length. The cell counts as its phase while it keeps most of the ideal framework's bonds, gains few others, and keeps roughly its shape, so it may be tilted, distorted, or rebuilt around a dopant.", "known_errors": ["Against measurements, where the first method is judged by marks that were set beforehand. In these checks alone, a cell with any polar distortion counts as having a 1/ε of 0, since none of the measured crystals is ferroelectric.", "1/ε of rutile, anatase, SnO₂ and GeO₂ at room temperature, in r²SCAN+rVV10, PBEsol and the LDA: 7 values are off by a mean 27%, 31% and 21%, or with signs −23%, −31% and −19% (mark 20%). That misses.", "1/ε of rutile, titanates and BaZrO₃ under 50 K, in r²SCAN+rVV10, PBEsol and the LDA: 6 values are off by a mean 32%, 49% and 31%, or with signs −27%, −49% and −2.7% (mark 20%). That misses.", "1/ε between undoped oxides or their axes, in r²SCAN+rVV10, PBEsol and the LDA: 20 changes are off by 23%, 24% and 26% of their mean size (mark 50%); the sign is right in 20, 20 and 20 of 20 (mark 80%). That passes. Scored again afterwards, with each polar cell's own permittivity: 20 changes are off by 24%, 26% and 26% of their mean size; the sign is right in 20, 19 and 20 of 20.", "1/ε with doping or alloying, in rutile, perovskites and MgO, where Al in rutile has only a sign, in r²SCAN+rVV10, PBEsol and the LDA: 7 changes are off by 132%, 122% and 136% of their mean size (mark 50%); the sign is right in 8, 5 and 7 of 10 (mark 80%). That misses. Scored again afterwards, with each polar cell's own permittivity: 7 changes are off by 62%, 72% and 63% of their mean size; the sign is right in 8, 6 and 7 of 10.", "SrTiO₃'s permittivity between ±1 MV/cm at room temperature, from a fit that is probably extrapolated, and which of two directions in rutile a field lowers more, in r²SCAN+rVV10, PBEsol and the LDA: 1 value is off by 39%, 54% and 17%, or with signs 39%, 54% and 17% (mark 30%); the sign is right in 1, 1 and 1 of 1 (mark 100%). That misses.", "Undoped oxides' soft modes at room temperature, in r²SCAN+rVV10, PBEsol and the LDA: 11 values are off by a mean 17%, 27% and 15%, or with signs −14%, −27% and −9% (mark 15%). That misses.", "Undoped oxides' lattice constants at room temperature, in r²SCAN+rVV10, PBEsol and the LDA: 12 values are off by a mean 0.2%, 0.3% and 1.2%, or with signs −0.2%, −0.3% and −1.2% (mark 0.5%). That passes.", "Undoped oxides' optical permittivity, which for the first method is PBEsol's on its structure, in r²SCAN+rVV10, PBEsol and the LDA: 7 values are off by a mean 15%, 16% and 15%, or with signs 15%, 16% and 15% (mark 10%). That misses.", "Undoped oxides' gaps, mostly optical ones, in HSE06, the dielectric-dependent hybrid, r²SCAN+rVV10, PBEsol and the LDA: 18 values are off by a mean 8%, 6%, 29%, 42% and 40%, or with signs −2.6%, 3.0%, −29%, −42% and −40% (mark 10%); 11 changes are off by 38%, 20%, 38%, 48% and 43% of their mean size (mark 50%); the sign is right in 10, 11, 10, 9 and 10 of 11 (mark 80%). That passes.", "A ferroelectric cell's permittivity is that of one frozen domain. So a dopant or strain that makes it more polar can lower it here, and yet raise it at room temperature, by bringing the Curie point nearer. No such permittivity has a check against measurements.", "A finer k-mesh moved a soft mode's force constant by up to 0.1 eV/Å² in rutile, anatase and SrTiO₃, which is about 3% of a permittivity of 100, and 30% of one of 1,000. Equivalent axes can differ by as much. Four cases were repeated whole on finer meshes, which moved their gaps by under 1%.", "In the first 63 repeats in Quantum ESPRESSO, with other potentials, PBEsol's 1/ε differed by a median 3%. Soft crystals differed more: KTaO₃'s permittivity was about 330 here and 2,500 there, and BaO's 109 and 75.", "A doped cell is one arrangement, and not an average over them. So the arrangement, and the cell's shape, can decide the sign of a change, and of a trend with the share.", "The learned potential slightly favours polar forms. Of the first 135 cells that were searched again from another seed, two ended lower, by 1 and 4 meV per formula unit. "], "doubts": ["Some of these results are doubtful; see the notes after them."], "principal_static_permittivities": {"r²SCAN+rVV10": [20.9, 37.4, 77.4], "PBEsol": [21.7, 38.6, 77.7]}, "optical_permittivity_along_a_b_c": {"PBEsol on the r²SCAN+rVV10 structure": [6.0, 6.05, 5.51], "PBEsol": [5.96, 6.04, 5.5]}, "along a (the most polarisable axis in PBEsol)": {"static_permittivity's_numerical_range": {"r²SCAN+rVV10": [74.1, 79.1], "PBEsol": [74.0, 79.7]}, "permittivity_between_fields_of_±1_MV_per_cm": {"r²SCAN+rVV10": 107, "PBEsol": 118}, "polarisation_gained_in_each_field_uC_per_cm2": {"r²SCAN+rVV10": [6.1, 12.64], "PBEsol": [6.59, 14.14]}, "energy_stored_in_each_field_J_per_cm3": {"r²SCAN+rVV10": [2.99, 3.17], "PBEsol": [3.25, 3.46]}}, "soft_mode_along_a_b_c_per_cm": {"r²SCAN+rVV10": [106, 256, 282], "PBEsol": [118, 247, 273]}, "its_share_of_the_ions'_permittivity": {"r²SCAN+rVV10": [0.18, 0.26, 0.14], "PBEsol": [0.3, 0.29, 0.12]}, "the_cell's_lowest_and_highest_optical_vibration_per_cm": {"PBEsol": [59, 834]}, "gap_eV": {"r²SCAN+rVV10": 2.16, "PBEsol": 1.8, "HSE06": 3.29, "dielectric-dependent hybrid": 3.32}, "dielectric-dependent_hybrid's_share_of_exact_exchange": 0.171, "space_group": {"r²SCAN+rVV10": "P1, with a polar distortion", "PBEsol": "P1, with a polar distortion", "LDA": "Cm, with a polar distortion"}, "a_b_c_A": {"r²SCAN+rVV10": [3.873, 3.791, 9.968], "PBEsol": [3.87, 3.79, 9.963]}, "angles_deg": {"r²SCAN+rVV10": [89.7, 89.9, 90.0], "PBEsol": [89.8, 89.9, 90.0]}, "volume_per_formula_unit_A3": {"r²SCAN+rVV10": 36.59, "PBEsol": 36.54}, "polarisation_of_the_ions'_shifts_by_formal_charges_uC_per_cm2": {"r²SCAN+rVV10": 12.8, "PBEsol": 12.6}, "what_explains_them_in_r²SCAN+rVV10": {"by_element": {"Y": {"shortest_bond_A": 2.148, "coordination": 5.8, "largest_shift_A": 0.0}, "Ti": {"shortest_bond_A": 1.766, "coordination": 5.7, "largest_shift_A": 0.3}, "O": {"largest_shift_A": 0.66}, "Li": {"shortest_bond_A": 1.898, "coordination": 5.0, "largest_shift_A": 0.29}}, "framework's_bonds": {"ideal": 48, "lost": 1, "new": 0}, "valence_edge": {"elements'_shares": {"O": 0.94, "Ti": 0.06}}, "conduction_edge": {"elements'_shares": {"Ti": 0.97}}}, "changes": {"from": "anatase TiO₂, stress-free", "the permittivity between fields of ±1 MV/cm along the most polarisable axis": {"r²SCAN+rVV10": 49.7, "PBEsol": 55.4, "methods_agree_on_the_sign": "yes"}, "the gap, in eV": {"r²SCAN+rVV10": -0.39, "PBEsol": -0.34, "HSE06": -0.4, "dielectric-dependent hybrid": -0.18, "methods_agree_on_the_sign": "yes"}}, "r²SCAN+rVV10_structure": {"cell_A": [[3.873, 3.791, 0.011], [3.873, -3.791, -0.006], [-0.007, -0.022, -9.968]], "fractional_positions": {"Y": "0.0005 0.4984 0.4967", "Ti": "0.4999 0.9998 0.5272; 0.2408 0.2580 0.2370; 0.9990 0.9921 0.0022; 0.2534 0.7523 0.7590; 0.7635 0.2623 0.7600; 0.7329 0.7660 0.2384; 0.5003 0.4951 0.0022", "O": "0.0025 0.4957 0.2745; 0.0004 0.4992 0.7326; 0.0003 0.9982 0.8029; 0.5010 0.9982 0.2229; 0.2430 0.2559 0.0328; 0.2874 0.2125 0.4320; 0.4973 0.9997 0.7247; 0.0015 0.9976 0.1956; 0.2624 0.7602 0.5681; 0.2687 0.7658 0.9651; 0.5007 0.5001 0.8029; 0.7391 0.2372 0.5699; 0.7573 0.7415 0.0319; 0.7141 0.7860 0.4346; 0.7339 0.2311 0.9649; 0.5006 0.4979 0.1957", "Li": "0.4995 0.9992 0.0264"}}, "notes_on_the_results": {"doubts": ["In the LDA a vibration that carries a dipole is so soft that the static permittivity along a (the most polarisable axis in PBEsol) is uncertain by more than 20%.", "The functionals end in different space groups, which adds to their differences.", "In r²SCAN+rVV10 and PBEsol a field of 1 MV/cm seems to switch the cell to another polarisation or form, which may even lie slightly lower, so the permittivity between the fields includes that jump, and may not be reversible.", "In r²SCAN+rVV10, PBEsol and the LDA the cell is polar, so its permittivity may be a frozen ferroelectric's, and far from that at room temperature."]}, "run_times": ["a search with the learned potential PET-MAD (25 atoms): 112 s on 16 vCPUs (Intel Xeon).", "PBEsol relaxation in VASP, 4 runs (25 atoms): 160 to 286 s each on 16 vCPUs (AMD EPYC, Intel Xeon).", "PBEsol forces on displaced atoms in VASP, 6 runs (25 atoms): 925 to 2,456 s each on 16 vCPUs (AMD EPYC, Intel Xeon).", "r²SCAN+rVV10 relaxation in VASP (25 atoms): 836 s on 16 vCPUs (AMD EPYC).", "PBEsol permittivity and Born charges by perturbation theory in VASP, 2 runs (25 atoms): 565 to 674 s each on 16 vCPUs (AMD EPYC).", "r²SCAN+rVV10 forces on displaced atoms in VASP, 5 runs (25 atoms): 522 to 1,183 s each on 16 vCPUs (AMD EPYC, Intel Xeon).", "r²SCAN+rVV10 relaxation under constant forces in VASP, 3 runs (25 atoms): 1,233 to 1,275 s each on 16 vCPUs (AMD EPYC, Intel Xeon).", "r²SCAN+rVV10 levels on a fine mesh in VASP (25 atoms): 469 s on 16 vCPUs (Intel Xeon).", "PBEsol relaxation under constant forces in VASP, 2 runs (25 atoms): 264 to 636 s each on 16 vCPUs (AMD EPYC).", "PBEsol levels on a fine mesh in VASP, 2 runs (25 atoms): 363 to 371 s each on 16 vCPUs (AMD EPYC).", "LDA relaxation in VASP (25 atoms): 317 s on 16 vCPUs (AMD EPYC).", "LDA forces on displaced atoms in VASP, 2 runs (25 atoms): 385 to 799 s each on 16 vCPUs (AMD EPYC).", "LDA permittivity and Born charges by perturbation theory in VASP (25 atoms): 674 s on 16 vCPUs (AMD EPYC).", "LDA relaxation under constant forces in VASP (25 atoms): 229 s on 16 vCPUs (AMD EPYC).", "LDA levels on a fine mesh in VASP (25 atoms): 236 s on 16 vCPUs (Intel Xeon).", "HSE06 single point in VASP (25 atoms): 640 s on 32 vCPUs (AMD EPYC).", "dielectric-dependent hybrid single point in VASP (25 atoms): 673 s on 32 vCPUs (AMD EPYC)."]}